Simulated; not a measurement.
{"formula": "YSeI", "space_group": "Pmmn", "property": "one free layer's structure and bands, and the energy to peel it off the crystal", "method": {"name": "r²SCAN+rVV10, with HSE06 for the gap that is marked so", "program": "dft", "known_error": "In our tests its exfoliation energies lay within the wide scatter of measurements for three crystals and 35% under the one measurement for a fourth, the gaps of 11 monolayers were on average a fifth narrower than tunnelling spectra give on a substrate (which itself narrows them), and the ionisation energies of three dichalcogenides were within 0.15 eV of the usual values on a substrate, so that with the narrow gaps their affinities came out 0.4 to 0.6 eV too large, while wide-gap BN's ionisation energy was 1.5 eV too small. Those tests were all without HSE06."}, "notes": ["The layer's other figures leave out spin–orbit coupling.", "The shortest contact between the crystal's layers is I–I.", "The layer was relaxed with about 14 Å of vacuum between its images, keeping its symmetry, and wasn't tested for distortions or unstable vibrations. Its cell is converged to about 0.3% by its stress, with any steps made between relaxations in fixed cells.", "The space group and the ground state are the bulk crystal's, as are the sizes of the errors in the later notes, though their warnings about the method hold for the layer too.", "The remaining notes are on the crystal's structure and ground state.", "The gap in r²SCAN+rVV10 is typically 20 to 30% too narrow, by our tests.", "With spin–orbit coupling a gap in r²SCAN+rVV10 is usually too narrow, so it needn't be nearer the real one than the gap without."], "caution": "Some of these results are doubtful; see the notes after them.", "values": {"exfoliation_energy_meV_per_Å2": 12.2, "exfoliation_energy_meV_per_atom": 48, "layer_band_gap_eV": 2.79, "layer_gap_is_direct": true, "layer_valence_top_at": "Γ", "layer_conduction_bottom_at": "Γ", "layer_band_gap_hse06_eV": 3.28, "layer_band_gap_with_spin_orbit_eV": 2.63, "layer_ionisation_energy_eV": 6.64, "layer_electron_affinity_eV": 3.86, "layer_magnetic_order": "none", "layer_thickness_between_outermost_nuclei_Å": 6.66, "layer_strain_when_freed_percent": {"least": -0.4, "greatest": -0.2}, "layer_spacing_in_the_crystal_Å": 8.85, "shortest_contact_between_layers_Å": 4.19}, "structure": {"free_layer": {"layer_group_in_its_standard_setting": "pmmn", "cell": {"a": 4.215, "b": 5.612, "gamma": 90.0}, "columns": ["element", "x", "y", "height_Å"], "atoms": [["Y", 0.75, 0.75, -1.148], ["Y", 0.25, 0.25, 1.148], ["Se", 0.75, 0.25, -0.784], ["Se", 0.25, 0.75, 0.784], ["I", 0.25, 0.75, -3.33], ["I", 0.75, 0.25, 3.33]], "relaxed_in": "r²SCAN+rVV10"}, "bulk_crystal": {"origin_choice": 2, "cell": {"a": 4.224, "b": 5.634, "c": 8.855}, "sites": [["Y", "2a", 0.25, 0.25, 0.1267], ["Se", "2b", 0.25, 0.75, 0.0911], ["I", "2b", 0.25, 0.75, 0.628]], "relaxed_in": "r²SCAN+rVV10", "starting_structure": "a calculated one, made by putting other elements into a structure from the Materials Project or the Crystallography Open Database and relaxing it with the learned potential PET-OMat"}}, "ground_state": {"method": "r²SCAN+rVV10", "program": "dft", "energy_above_hull_meV_per_atom": 0, "magnetic_order": "none"}, "notes_on_the_results": {"notes": ["Where the edges lie is less sure than the gap, since other valleys may come close.", "In HSE06, by the DFT code, at the same positions and without spin–orbit coupling, the layer's gap is 3.28 eV, direct or nearly so. The crystal's gap in HSE06 is 3.06 eV.", "In the DFT code's r²SCAN+rVV10, the layer's gap is 2.63 eV with spin–orbit coupling and 2.79 eV without."]}, "run_times": {"this_property": ["r²SCAN+rVV10 single point, 6 runs (6 atoms): from 8 s (72 k-points) to 12 s (24 k-points, cell with vacuum) on 4 vCPUs, summing to 58 s.", "r²SCAN+rVV10 relaxation in a fixed cell, 4 runs (6 atoms, 24 k-points, cell with vacuum): from 17 s to 20 s (both of those: 5 steps) on 4 vCPUs, summing to 71 s.", "r²SCAN+rVV10 single point with band energies, 2 runs (6 atoms, bands at 56 k-points, cell with vacuum): 8 s (20 k-points) and 10 s (24 k-points) on 16 vCPUs (AMD EPYC).", "r²SCAN+rVV10 single point with band energies, 2 runs (6 atoms, bands at 19 k-points, cell with vacuum): 14 s (20 k-points) and 20 s (24 k-points) on 4 vCPUs (AMD EPYC).", "HSE06 single point with band energies (6 atoms, 24 k-points, bands at 2 k-points, cell with vacuum): 15 s on 32 vCPUs (AMD EPYC).", "HSE06 single point with band energies (6 atoms, 64 k-points, bands at 2 k-points): 22 s on 16 vCPUs (Intel Xeon).", "r²SCAN+rVV10+SOC single point with band energies, 2 runs (6 atoms, 18 k-points, cell with vacuum): 8 s (with a search for the band edges over many further k-points) and 9 s (bands at 13 k-points) on 16 vCPUs (AMD EPYC).", "Together these used 34 vCPU-minutes."]}}